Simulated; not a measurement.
{"formula": "Y6AsN2S2", "space_group": "C2/m", "property": "relaxed structure and formation energy", "method": {"name": "r²SCAN", "program": "dft", "known_error": "On compounds other than oxides and halides in our tests, it missed measured formation enthalpies by 0.06 eV per atom and volumes by 1.6% on average. Its competing phases and elements may have used any of our builds. Put on one zero, their energies agreed within 0.13 meV per atom in nine of ten, but about one magnetic run in fifty ended in another state."}, "notes": ["A learned potential took the relaxation's first steps, and DFT finished it. No distortion of lower symmetry was looked for, except any that an order of spins or orbitals brings, so the crystal may be unstable against one.", "The hull is built from a list of measured and predicted phases of these elements, in the same method. Most of those were relaxed by a learned potential and then loosely by DFT, which in a few left the potential's cell as it was.", "In our tests the cohesive energies of 22 transition metals missed by 0.4 eV per atom on average, and a compound carries its elements' errors in proportion.", "The states at the Fermi level are averaged over about 0.1 eV.", "A label such as Y1 counts that element's sites, in the structure's order.", "Our list of phases has no other structure of this formula, so none was compared."], "structure": {"cell": {"a": 6.423, "b": 11.3, "c": 6.553, "beta": 109.03}, "sites": [["Y", "4i", 0.2265, 0, 0.7124], ["Y", "8j", 0.2464, 0.1791, 0.2785], ["As", "2a", 0, 0, 0], ["N", "4h", 0, 0.1646, 0.5], ["S", "4g", 0, 0.3389, 0]], "relaxed_in": "r²SCAN", "before_relaxation": {"source": "a calculated one from the Alexandria database", "space_group": "C2/m", "cell": {"a": 6.439, "b": 11.319, "c": 6.586, "beta": 109.02}, "sites": [["Y", "4i", 0.2264, 0, 0.7123], ["Y", "8j", 0.2466, 0.1791, 0.2783], ["As", "2a", 0, 0, 0], ["N", "4h", 0, 0.1654, 0.5], ["S", "4g", 0, 0.3388, 0]]}}, "values": {"formation_energy_eV_per_atom": -1.794, "energy_above_hull_meV_per_atom": 87, "cohesive_energy_eV_per_atom": 5.71, "band_gap_eV": 0.0, "states_at_fermi_level_per_eV_per_atom": 0.38, "unenhanced_sommerfeld_coefficient_mJ_per_K2_per_mol_of_atoms": 0.9, "density_g_per_cm3": 5.17, "volume_Å3_per_atom": 20.44, "magnetic_order": "none", "dimensions_of_bonding": 3, "is_polar": false, "nearest_neighbours_Å": {"Y–N": 2.48, "Y–S": 2.69, "Y–As": 2.73}, "neighbours": {"Y1": "2 N at 2.49 Å, 1 As at 2.73 Å, 2 S at 2.79 Å and 7 Y at 3.31 to 3.67 Å", "Y2": "2 N at 2.48 and 2.52 Å, 2 S at 2.69 and 2.82 Å, 1 As at 2.84 Å and 7 Y at 3.30 to 3.67 Å", "As": "6 Y (2 at 2.73 and 4 at 2.84 Å)", "N": "6 Y (2 at 2.48, 2 at 2.49 and 2 at 2.52 Å)", "S": "6 Y (2 at 2.69, 2 at 2.79 and 2 at 2.82 Å)"}, "lowest_mixture_of_other_formulas": [{"formula": "YN", "space_group": "Fm-3m", "share_of_atoms": 0.364, "formation_energy_eV_per_atom": -1.959, "structure_is_from": "the Materials Project"}, {"formula": "Y6S5", "space_group": "C2/m", "share_of_atoms": 0.3, "formation_energy_eV_per_atom": -2.068, "structure_is_from": "Alexandria"}, {"formula": "Y3As2S", "space_group": "Immm", "share_of_atoms": 0.273, "formation_energy_eV_per_atom": -2.009, "structure_is_from": "Alexandria"}, {"formula": "Y", "share_of_atoms": 0.064}], "energy_above_that_mixture_meV_per_atom": 87}, "notes_on_the_results": {"notes": ["Through its 1 As, 2 N and 2 S, each Y shares edges with 8 Y, and corners with 9 Y (Y–N/S/As–Y 89 to 180°).", "The formation energy is relative to hcp Y (ferromagnetic in r²SCAN, unlike the real metal; the moments lower that metal by about 40 meV per Y atom), black As (not its usual form), N₂ molecules and orthorhombic S₈.", "No lower state came from starting with parallel or opposed spins."]}, "run_times": {"relaxation_and_ground_state": ["The learned potential PET-MAD, first guess at the structure, which DFT may not use (11 atoms): 17 s on 4 vCPUs (AMD EPYC).", "r²SCAN single point, 2 runs (11 atoms): 13 s (160 k-points, light settings) and 21 s (36 k-points, spin-polarised) on 4 vCPUs (AMD EPYC).", "r²SCAN single point, 9 runs: from 8 s to 24 s (both of those: 11 atoms, 160 k-points, spin-polarised, light settings) on 16 vCPUs (AMD EPYC), summing to 2.0 min.", "r²SCAN relaxation (11 atoms, 192 k-points, 5 steps): 7 s on 16 vCPUs (AMD EPYC).", "r²SCAN single point with band energies (11 atoms, 6×6×6 k-mesh, bands at 282 k-points): 33 s on 16 vCPUs (AMD EPYC).", "Together these used 47 vCPU-minutes."]}}